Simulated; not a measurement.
{"formula": "SrLaAsTe", "space_group": "R3m", "property": "refractive index and optical absorption", "method": {"name": "r²SCAN+rVV10 by independent particles, moved to HSE06's gap, without excitons, local fields, phonons or spin–orbit coupling", "program": "dft", "known_error": "In our tests on 54 crystals with direct gaps over 1.2 eV, it missed the refractive index measured below the gap by 3% on average, while Abbe numbers were about a quarter too high, and absorption near the edge was often only half the measured."}, "notes": ["If p, d or f levels of Te form a band edge, spin–orbit coupling mixes them, which can shrink the spread between polarisations. r²SCAN+rVV10 misplaces the f levels of La, so the transitions from or to them are unreliable.", "The onsets share the error of HSE06's gap. In our tests on 150 semiconductors to which it gave 1 to 4 eV, HSE06 missed the measured gap by 0.3 eV on average, and was up to about 1 eV too narrow in ionic ones.", "Coordinates of k are in the reciprocal axes of the conventional cell.", "The remaining notes are on the crystal's structure and ground state.", "Without spin–orbit coupling, a narrow gap in r²SCAN+rVV10 of a compound of Sb, Te, Hg or Tl can be too wide as well as too narrow.", "With spin–orbit coupling a gap in r²SCAN+rVV10 is usually too narrow, so it needn't be nearer the real one than the gap without."], "caution": "Some of these results are doubtful; see the notes after them.", "values": {"refractive_index_at_long_wavelengths": 2.84, "electronic_permittivity": 8.09, "refractive_index_at_589_nm": 3.56, "refractive_index_at_589_nm_by_polarisation": {"across c": 3.57, "along c": 3.55}, "birefringence_at_long_wavelengths": 0.092, "birefringence_at_589_nm": 0.018, "abbe_number": null, "onset_of_direct_absorption_at_1_per_μm_eV": 1.82, "onset_above_band_gap_eV": 0.49, "onset_of_direct_absorption_at_10_per_μm_eV": 2.05, "direct_absorption_at_589_nm_per_μm": 12, "efficiency_of_an_ideal_solar_cell_0.5_μm_thick_by_direct_absorption_percent": 17.7}, "structure": {"cell": {"a": 4.511, "c": 22.513}, "sites": [["Sr", "3a", 0, 0, 0], ["La", "3a", 0, 0, 0.4833], ["As", "3a", 0, 0, 0.7485], ["Te", "3a", 0, 0, 0.241]], "relaxed_in": "r²SCAN+rVV10", "starting_structure": "a calculated one from the Alexandria database"}, "ground_state": {"method": "r²SCAN+rVV10", "program": "dft", "energy_above_hull_meV_per_atom": 73, "magnetic_order": "none"}, "notes_on_the_results": {"notes": ["Every transition is moved up by 0.32 eV, which makes the least direct gap 1.82 eV, as in HSE06. The band gap in HSE06 is 1.32 eV, and without phonons nothing is absorbed between the two.", "The transition across r²SCAN+rVV10's least direct gap, at the zone-boundary point k = (0, 0.5, 1), is allowed: its Kane energy 2|p|²/m is 1.19 eV, as a mean over polarisations (1.8 across c and 0.00 along c).", "Some polarisation reaches 1 per μm at 1.82 eV, and at 1.92 eV all of them do, a spread of 0.11 eV. By axis, it is first reached at 1.82 eV across c and 1.92 eV along c.", "Up to 9 eV, the mean ε₂, smoothed by 0.1 eV, has peaks of 8.1 at 2.9 eV, 9.0 at 3.9 eV, 9.0 at 5.2 eV and 9.0 at 6.0 eV.", "Light of 589 nm lies above the direct gap, so the index there is the real part of a complex one, which we haven't tested and which can change fast with the wavelength. The mean index doesn't rise from 656 nm to 486, where it is 3.53 and 3.40, so it has no Abbe number.", "Sunlight (AM1.5G) offers 35.4 mA/cm² above the band gap of 1.32 eV, of which a film 500 nm thick on a mirror, with no reflection at its front, absorbs 19.0 by direct transitions. With only the radiative loss of a perfect absorber with that gap, a film's efficiency would be 17.7%. With so indirect a gap a real film also absorbs with a phonon's help, as silicon does, and could be far more efficient.", "Spin–orbit coupling, which is left out, narrows the least direct gap by 0.09 eV, and may move the onsets by as much."]}, "run_times": {"this_property": ["HSE06 single point (4 atoms, 108 k-points): 15 s on 16 vCPUs (AMD EPYC).", "r²SCAN+rVV10 single point with independent-particle optics, 2 runs (4 atoms, 108 k-points): 19 s (1 k-point for the optics, 25 empty bands) and 2.7 min (41 empty bands, k·p interpolation between the k-points) on 4 vCPUs (AMD EPYC).", "Together these used 16 vCPU-minutes."]}}